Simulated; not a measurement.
{"formula": "NaInSe2", "space_group": "R-3m", "property": "an insulator's quasiparticle gap, as photoemission measures it", "method": {"name": "G₀W₀, starting from the crystal as relaxed in r²SCAN", "program": "dft", "settings": {"start": "HSE06"}, "as_run": ["G₀W₀ from HSE06, by the DFT code, on the structure that r²SCAN relaxed in the DFT code, with the screening's full dependence on frequency and without spin–orbit coupling or phonons."], "by_quantity": ["band gap, least direct gap: G₀W₀ from HSE06"], "in_general": "One step of many-body perturbation theory corrects a starting functional's band edges for screened exchange and correlation. Excitons, phonons and spin–orbit coupling, which usually lower absorption edges, are left out. Started from r²SCAN it averaged 0.1 eV above 24 simple solids' measured gaps, and started from HSE06 0.3, scattering by 0.2. From r²SCAN, shallow filled d levels left gaps too narrow, by 1.4 eV in CuCl and 0.5 in ZnO, probably partly because our basis is incomplete. The DFT code calculates the quasiparticle levels. Our own scripts extrapolate them in plane waves and k-points, interpolate the corrections onto the crystal's denser bands, and for heavy atoms may estimate spin–orbit coupling from its effect in r²SCAN."}, "notes": ["G₀W₀ from HSE06, by the DFT code, on the structure that r²SCAN relaxed in the DFT code, with the screening's full dependence on frequency and without spin–orbit coupling or phonons."], "caution": "Some of these results are doubtful; see the notes after them.", "structure": {"cell": {"a": 3.997, "c": 20.88}, "sites": [["Na", "3a", 0, 0, 0], ["In", "3b", 0, 0, 0.5], ["Se", "6c", 0, 0, 0.2406]], "relaxed_in": "r²SCAN", "starting_structure": "a measured one from the Crystallography Open Database"}, "values": {"band_gap_by_G₀W₀_from_HSE06_in_eV": 2.43, "least_direct_gap_by_G₀W₀_from_HSE06_in_eV": 2.61, "excess_of_the_least_direct_gap_over_the_band_gap_by_G₀W₀_from_HSE06_in_eV": 0.18}, "notes_on_the_results": {"notes": ["Band gap by G₀W₀: 2.43 eV, indirect, from a point near k = (0, 0.13, 1.04) to Γ. The least direct gap is 2.61 eV, at Γ. In r²SCAN the conduction-band bottom is at the zone-boundary point k = (0, 0.5, 1), where G₀W₀'s band is too near its own bottom to tell which is lower. Here k is in the reciprocal axes of the conventional cell.", "In HSE06, G₀W₀'s two edge states lie 1.96 eV apart. That is about 0.1 eV more than HSE06's gap, either because they aren't both HSE06's own band edges or because the figure is interpolated. With bare exact exchange in place of HSE06's exchange and correlation they would lie 7.2 eV apart, so screening takes back 4.7 eV. The quasiparticles' weights Z are 0.78 at the top and 0.82 at the bottom.", "Convergence: 108 k-points, with the screening and the empty bands cut off at 100 eV, give an unconverged 2.35 eV. Extrapolating the mesh, from 49 and 108 points, changes that by +0.02 eV. Extrapolating the basis, by runs with harder PAW files and cutoffs of up to 400 eV on a coarser mesh, from r²SCAN, and by a remainder that is fitted to higher cutoffs in small cells, changes it by +0.06 eV. An edge lies between the mesh's points, where the correction is interpolated. The numerical error is about ±0.06 eV, mostly from the basis.", "Spin–orbit coupling narrows r²SCAN's gap by 0.04 eV."], "on_the_method": {"caveats": ["An edge lies between the mesh's points, where the correction is interpolated. The numerical error is about ±0.06 eV, mostly from the basis."], "uncertainty_of_the_calculation": {"band gap": "0.06 eV"}}}, "run_times": {"this_calculation": ["G₀W₀@HSE06 quasiparticle energies with their ground state, 2 runs (4 atoms, 246 bands, 100 eV screening cutoff): 2.2 min (49 k-points) and 7.7 min (108 k-points) on 4 vCPUs (Intel Xeon).", "G₀W₀@r²SCAN quasiparticle energies with their ground state, 4 runs (4 atoms, 4 k-points): from 6 s (246 bands, 100 eV screening cutoff) to 5.2 min (1,780 bands, 400 eV screening cutoff) on 4 vCPUs (Intel Xeon), summing to 6.8 min.", "r²SCAN single point with band energies, 2 runs (4 atoms, 108 k-points): 3 s (bands at 1 k-point) and 4 s (bands at 21 k-points) on 4 vCPUs (Intel Xeon).", "r²SCAN+SOC single point with band energies (4 atoms, 108 k-points, with a search for the band edges over many further k-points): 21 s on 16 vCPUs (Intel Xeon).", "Together these used 73 vCPU-minutes."]}}